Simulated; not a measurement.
{"material": "Zn(0001) on Ti-ended Ti₂AlN(0001) (211 MAX structure)", "family": "metal films on ceramics with which they would react", "design": {"metal": "Zn(0001)", "substrate": "Ti2AlN(0001):Ti"}, "interface": "Zn(0001) on Ti-ended Ti₂AlN(0001) (211 MAX structure)", "metal_structure": "hcp", "model": "A clean film on a clean face, at 0 K. It is strained to a common cell with at least six of its atoms to a layer, and never to a smaller one or a multiple of that, even where the two lattices match, so it usually meets the face at many different sites. The work of adhesion is the work to part them, or twice the metal's surface energy if that is less. The contact angle follows from it by the Young–Dupré equation.", "method": "r²SCAN+rVV10 with PAW at 450 eV, in the DFT code. The learned potential PET-MAD searched for the face's reconstruction and the film's placing, and DFT relaxed the lowest that it found, with the ceramic's lower half held and the film's outer layers rigid. There is no dipole correction. Each material's crystal and surface energy, and an insulator's band edges, were calculated once beforehand, and aren't among this design's timed runs.", "check_against_measurements": {"summary": "This method failed its check. On 45 pairs that would react, changes in the work of adhesion were 1.3 J/m² from those of liquid drops, mostly read at second hand, where 0.45 was allowed and predicting none gives 0.94. Under half of the large changes had the right sign. The drops' works were divided by 0.78, for temperature. A real drop lies on the products of its reaction, while this film lies on the unreacted crystal. The angle was not scored, and the height and any barrier are unchecked.", "properties": {}}, "warnings": ["This face's ending names its highest atoms, or an ionic crystal's highest cation, which needn't make up its whole outer plane."], "work_of_adhesion_J_per_m2": 1.15, "work_to_part_J_per_m2": 3.4, "work_to_part_before_sides_relax_J_per_m2": 3.66, "work_to_part_by_PET_MAD_J_per_m2": 3.24, "given_back_as_sides_relax_J_per_m2": {"film": 0.22, "ceramic": 0.05}, "contact_angle_degrees": 0, "metal_surface_energy_J_per_m2": 0.58, "ceramic_surface_energy_mean_of_both_faces_J_per_m2": 2.55, "first_layer_above_highest_ceramic_atom_angstrom": 2.26, "first_layer_to_nearest_ceramic_atom": {"Zn–Al": {"least_angstrom": 6.93, "mean_angstrom": 6.99, "film_atoms": 9, "film_atoms_near_the_least": 9, "near_means_within_angstrom": 0.35}, "Zn–Ti": {"least_angstrom": 2.57, "mean_angstrom": 2.64, "film_atoms": 9, "film_atoms_near_the_least": 9, "near_means_within_angstrom": 0.35}, "Zn–N": {"least_angstrom": 3.46, "mean_angstrom": 3.62, "film_atoms": 9, "film_atoms_near_the_least": 9, "near_means_within_angstrom": 0.35}}, "in_the_top_angstrom_of_a_cell_of_the_bare_face": "1 Ti", "area_angstrom2": 53.5, "film_principal_strains": [0.001, 0.001], "angle_as_laid_between_film_shortest_in_plane_bond_and_face_shortest_repeat_degrees": 19.1, "k_mesh": [4, 4, 1], "crystals": ["Ti₂AlN is indexed in P63/mmc, with a = 2.971 Å, c = 13.601 Å, as DFT relaxed it. It started from the Materials Project's entry mp-4978, which PET-MAD relaxed first."], "structure_relaxed_by_PET_MAD": {"cell_angstrom": [[-5.942, -5.146, 0.0], [1.485, -7.719, 0.0], [0.0, 0.0, 31.677]], "elements": ["Al", "Al", "Al", "Al", "Al", "Al", "Al", "Ti", "Ti", "Ti", "Ti", "Ti", "Ti", "Ti", "N", "N", "N", "N", "N", "N", "N", "Ti", "Ti", "Ti", "Ti", "Ti", "Ti", "Ti", "Al", "Al", "Al", "Al", "Al", "Al", "Al", "Ti", "Ti", "Ti", "Ti", "Ti", "Ti", "Ti", "N", "N", "N", "N", "N", "N", "N", "Ti", "Ti", "Ti", "Ti", "Ti", "Ti", "Ti", "Zn", "Zn", "Zn", "Zn", "Zn", "Zn", "Zn", "Zn", "Zn", "Zn", "Zn", "Zn", "Zn", "Zn", "Zn", "Zn", "Zn", "Zn", "Zn", "Zn", "Zn", "Zn", "Zn", "Zn", "Zn", "Zn", "Zn", "Zn", "Zn", "Zn", "Zn", "Zn", "Zn", "Zn", "Zn", "Zn"], "positions_angstrom": [[-2.971, -8.576, 5.5], [-4.456, -6.004, 5.5], [-1.485, -6.004, 5.5], [-2.971, -3.431, 5.5], [0.0, -3.431, 5.5], [0.0, -8.576, 5.5], [-4.456, -11.149, 5.5], [-1.485, -9.434, 7.725], [-2.971, -6.861, 7.725], [0.0, -6.861, 7.725], [-1.485, -4.288, 7.725], [-4.456, -9.434, 7.725], [0.0, -1.715, 7.725], [-4.456, -4.288, 7.725], [-2.971, -10.292, 8.906], [-4.456, -7.719, 8.906], [-1.485, -7.719, 8.906], [-2.971, -5.146, 8.906], [0.0, -5.146, 8.906], [-1.485, -2.573, 8.906], [0.0, -0.0, 8.906], [-2.971, -8.576, 10.068], [-4.456, -6.003, 10.068], [-1.485, -6.003, 10.068], [-2.971, -3.43, 10.068], [0.0, -3.43, 10.068], [0.0, -8.576, 10.068], [-4.456, -11.149, 10.068], [-1.484, -9.434, 12.295], [-2.977, -6.855, 12.298], [0.0, -6.86, 12.295], [-1.482, -4.289, 12.295], [-4.458, -9.436, 12.295], [0.008, -1.713, 12.298], [-4.458, -4.297, 12.298], [-2.98, -8.574, 14.533], [-4.457, -6.01, 14.558], [-1.49, -6.002, 14.528], [-2.97, -3.449, 14.531], [0.012, -3.436, 14.532], [0.014, -8.578, 14.533], [-4.46, -11.166, 14.53], [-2.971, -10.3, 15.665], [-4.439, -7.72, 15.725], [-1.49, -7.723, 15.668], [-2.984, -5.138, 15.719], [0.002, -5.152, 15.699], [-1.481, -2.578, 15.671], [-0.004, -0.024, 15.728], [-1.488, -9.443, 16.796], [-2.915, -6.83, 16.867], [-0.025, -6.872, 16.837], [-1.479, -4.28, 16.838], [-4.44, -9.457, 16.843], [-0.001, -1.789, 16.874], [-4.512, -4.256, 16.865], [-5.887, -18.553, 19.069], [-6.487, -15.717, 19.096], [-5.478, -20.953, 19.087], [-4.201, -16.546, 19.073], [-4.483, -13.804, 19.354], [-3.293, -19.042, 19.077], [-8.145, -20.224, 19.312], [-8.2, -17.636, 19.31], [-7.366, -22.642, 19.099], [-4.916, -19.52, 21.354], [-5.488, -16.959, 21.367], [-5.965, -14.367, 21.502], [-2.986, -17.741, 21.372], [-3.515, -15.216, 21.547], [-3.95, -12.597, 21.565], [-6.928, -21.225, 21.492], [-7.409, -18.683, 21.541], [-7.931, -16.063, 21.482], [-5.955, -18.358, 23.807], [-6.45, -15.786, 23.807], [-5.46, -20.931, 23.807], [-3.974, -16.643, 23.807], [-4.47, -14.07, 23.807], [-3.479, -19.216, 23.807], [-7.936, -20.074, 23.807], [-8.431, -17.501, 23.807], [-7.441, -22.647, 23.807], [-4.965, -19.502, 26.177], [-5.46, -16.929, 26.177], [-5.955, -14.356, 26.177], [-2.984, -17.787, 26.177], [-3.479, -15.214, 26.177], [-3.975, -12.641, 26.177], [-6.946, -21.217, 26.177], [-7.441, -18.644, 26.177], [-7.936, -16.072, 26.177]]}, "structure_relaxed_by_DFT": {"cell_angstrom": [[-5.942, -5.146, 0.0], [1.485, -7.719, 0.0], [0.0, 0.0, 31.677]], "elements": ["Al", "Al", "Al", "Al", "Al", "Al", "Al", "Ti", "Ti", "Ti", "Ti", "Ti", "Ti", "Ti", "N", "N", "N", "N", "N", "N", "N", "Ti", "Ti", "Ti", "Ti", "Ti", "Ti", "Ti", "Al", "Al", "Al", "Al", "Al", "Al", "Al", "Ti", "Ti", "Ti", "Ti", "Ti", "Ti", "Ti", "N", "N", "N", "N", "N", "N", "N", "Ti", "Ti", "Ti", "Ti", "Ti", "Ti", "Ti", "Zn", "Zn", "Zn", "Zn", "Zn", "Zn", "Zn", "Zn", "Zn", "Zn", "Zn", "Zn", "Zn", "Zn", "Zn", "Zn", "Zn", "Zn", "Zn", "Zn", "Zn", "Zn", "Zn", "Zn", "Zn", "Zn", "Zn", "Zn", "Zn", "Zn", "Zn", "Zn", "Zn", "Zn", "Zn", "Zn"], "positions_angstrom": [[-2.971, -8.576, 5.5], [-4.456, -6.004, 5.5], [-1.485, -6.004, 5.5], [-2.971, -3.431, 5.5], [0.0, -3.431, 5.5], [0.0, -8.576, 5.5], [-4.456, -11.149, 5.5], [-1.485, -9.434, 7.725], [-2.971, -6.861, 7.725], [0.0, -6.861, 7.725], [-1.485, -4.288, 7.725], [-4.456, -9.434, 7.725], [0.0, -1.715, 7.725], [-4.456, -4.288, 7.725], [-2.971, -10.292, 8.906], [-4.456, -7.719, 8.906], [-1.485, -7.719, 8.906], [-2.971, -5.146, 8.906], [0.0, -5.146, 8.906], [-1.485, -2.573, 8.906], [0.0, -0.0, 8.906], [-2.971, -8.576, 10.068], [-4.456, -6.003, 10.068], [-1.485, -6.003, 10.068], [-2.971, -3.43, 10.068], [0.0, -3.43, 10.068], [0.0, -8.576, 10.068], [-4.456, -11.149, 10.068], [-1.483, -9.432, 12.3], [-2.979, -6.852, 12.305], [-0.001, -6.862, 12.302], [-1.481, -4.282, 12.302], [-4.452, -9.436, 12.302], [0.013, -1.711, 12.306], [-4.456, -4.299, 12.305], [-2.975, -8.566, 14.537], [-4.454, -6.002, 14.573], [-1.493, -5.995, 14.54], [-2.969, -3.439, 14.536], [0.018, -3.422, 14.545], [0.017, -8.575, 14.539], [-4.452, -11.163, 14.543], [-2.966, -10.289, 15.682], [-4.433, -7.713, 15.749], [-1.483, -7.718, 15.683], [-2.981, -5.128, 15.743], [0.006, -5.146, 15.711], [-1.479, -2.571, 15.689], [-0.002, -0.018, 15.752], [-1.482, -9.434, 16.821], [-2.907, -6.833, 16.903], [-0.026, -6.863, 16.854], [-1.469, -4.269, 16.854], [-4.437, -9.456, 16.861], [-0.003, -1.779, 16.919], [-4.5, -4.239, 16.905], [-5.897, -18.525, 19.103], [-6.461, -15.716, 19.106], [-5.495, -20.928, 19.109], [-4.178, -16.569, 19.108], [-4.494, -13.832, 19.36], [-3.31, -19.068, 19.108], [-8.137, -20.216, 19.305], [-8.22, -17.629, 19.312], [-7.378, -22.666, 19.107], [-4.928, -19.511, 21.413], [-5.488, -16.945, 21.412], [-5.974, -14.352, 21.499], [-2.985, -17.743, 21.41], [-3.522, -15.205, 21.518], [-3.945, -12.596, 21.529], [-6.935, -21.226, 21.485], [-7.422, -18.686, 21.51], [-7.928, -16.059, 21.496], [-5.952, -18.355, 23.741], [-6.447, -15.782, 23.741], [-5.456, -20.928, 23.741], [-3.971, -16.64, 23.741], [-4.466, -14.067, 23.741], [-3.476, -19.213, 23.741], [-7.932, -20.07, 23.741], [-8.427, -17.498, 23.741], [-7.437, -22.643, 23.741], [-4.961, -19.499, 26.112], [-5.456, -16.926, 26.112], [-5.952, -14.353, 26.112], [-2.981, -17.783, 26.112], [-3.476, -15.21, 26.112], [-3.971, -12.638, 26.112], [-6.942, -21.214, 26.112], [-7.437, -18.641, 26.112], [-7.932, -16.068, 26.112]]}, "work_of_adhesion_is_capped": "The calculated work to part is larger than the metal's own work of cohesion, so the work of adhesion is the latter. The work to part is the interface's, and a margin of under about 0.1 J/m² doesn't settle which would break first.", "notes_on_the_results": {"warnings": ["By PET-MAD's energies of known phases, these two would react, by 0.03 eV an atom. This is their contact before any new phase has grown."]}, "run_times": ["search of a film's placings with PET-MAD (92 atoms): 59 s on 16 vCPUs (AMD EPYC).", "r²SCAN+rVV10 relaxation of a slab, 5 runs (36 to 92 atoms): 34 to 263 s each on 16 vCPUs (Intel Xeon)."]}